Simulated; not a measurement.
{"formula": "C5H10Cl2CuN4", "space_group": "P-1", "property": "Bader charges", "method": {"name": "r²SCAN+rVV10, with Bader's analysis of the density", "program": "our DFT code", "known_error": "In our tests on over 100 crystals, our DFT code's and VASP's mean charges of an element differed by 0.01 e in the median, and by about 0.3 e at most, in perchlorates, where our DFT code's match a calculation with all the electrons."}, "notes": ["Sites are numbered by element in the order of the structure's list, and are given only where an element's atoms differ by 0.05 e or more.", "A Bader charge is not an oxidation state: in a salt it's usually smaller, and in an alloy it also counts how the atoms share the space.", "Our own script averages the atoms' charges, and gives any maximum of the density on a bond between two like atoms of a non-metal or metalloid to those atoms.", "The remaining notes are on the crystal's structure and ground state.", "r²SCAN binds monovalent Cu in halides too weakly against divalent Cu and the metal, by 0.3 to 0.5 eV for each Cu atom in our tests against measurement. So it makes the real CuCl, CuBr and CuI unstable, and halides with less Cu too stable.", "Without a U, the gap in r²SCAN+rVV10 of a compound with moments on an open d shell can be several times too narrow.", "r²SCAN+rVV10 can choose the wrong magnetic order, or give one to a crystal that really has none."], "caution": "The crystal's structure or ground state is in some doubt; see the notes after the results.", "structure": {"cell": {"a": 5.977, "b": 9.313, "c": 9.487, "alpha": 107.23, "beta": 106.52, "gamma": 97.24}, "sites": [["Cu", "2i", 0.226, 0.4094, 0.4933], ["C", "2i", 0.0781, 0.7237, 0.0279], ["C", "2i", 0.0588, 0.1897, 0.8755], ["C", "2i", 0.1333, 0.2767, 0.7768], ["C", "2i", 0.2754, 0.154, 0.9782], ["C", "2i", 0.415, 0.1224, 0.3925], ["N", "2i", 0.0347, 0.0863, 0.2844], ["N", "2i", 0.1086, 0.9605, 0.2363], ["N", "2i", 0.2292, 0.1914, 0.3844], ["N", "2i", 0.3432, 0.9759, 0.3], ["H", "2i", -0.0222, 0.2995, 0.7002], ["H", "2i", 0.044, 0.3835, 0.0577], ["H", "2i", 0.1401, 0.7902, 0.9633], ["H", "2i", 0.2312, 0.6967, 0.1015], ["H", "2i", 0.2299, 0.2124, 0.7076], ["H", "2i", 0.2211, 0.0827, 0.0409], ["H", "2i", 0.2534, 0.3879, 0.8546], ["H", "2i", 0.3765, 0.0948, 0.9095], ["H", "2i", 0.3913, 0.2631, 0.0646], ["H", "2i", 0.4028, 0.8194, 0.5357], ["Cl", "2i", 0.1663, 0.6264, 0.655], ["Cl", "2i", 0.4009, 0.5465, 0.3312]], "relaxed_in": "r²SCAN+rVV10", "starting_structure": "a measured one from the Crystallography Open Database"}, "values": {"mean_charges_e": {"Cu": 1.03, "C": 0.27, "N": -0.44, "H": 0.05, "Cl": -0.57}, "charges_of_unlike_sites_e": {"C1": -0.03, "C2": 0.33, "C3": -0.03, "C4": -0.02, "C5": 1.08, "N1": -0.04, "N2": -0.3, "N3": -0.74, "N4": -0.68, "H1": 0.04, "H2": 0.05, "H3": 0.03, "H4": 0.05, "H5": 0.03, "H6": 0.01, "H7": 0.04, "H8": 0.04, "H9": 0.06, "H10": 0.18, "Cl1": -0.52, "Cl2": -0.62}, "mean_basin_volumes_Å3": {"Cu": 11.3, "C": 8.8, "N": 12.4, "H": 6.7, "Cl": 28.4}}, "ground_state": {"method": "r²SCAN+rVV10", "program": "our DFT code", "energy_above_hull_meV_per_atom": 276, "magnetic_order": "ferromagnetic", "kind_of_order_is_decided_in_this_method": false}, "notes_on_the_results": {"notes": ["The basins leave out 3% of the cell, where the density is under 0.001 electrons per bohr³.", "The remaining notes are on the crystal's structure and ground state.", "Its volume ends 7% smaller than in the measured structure from which it began. The calculation leaves out thermal and zero-point expansion.", "The magnetic order is undecided, since the lowest states are too close to rank with confidence."]}, "run_times": {"this_property": ["Our DFT code, r²SCAN+rVV10 single point with Bader charges (44 atoms, 96 k-points, spin-polarised): 66 s on 16 vCPUs (AMD EPYC)."]}}